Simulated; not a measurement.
{"formula": "BaLaBiNiO6", "space_group": "P1", "property": "surface energy and band edges", "of": {"face": "(0 1 0)", "terminations": ["half a plane of O, with Ba at 0.46 Å beneath it as cut", "half a plane of O, with Bi at 0.73 Å beneath it as cut"]}, "method": {"name": "r²SCAN+U (U = 2.4 eV on Ni) on a slab", "program": "dft"}, "notes": ["The cut leaves half of one plane on each side, and a face that ends in a whole plane can have very different values.", "The slab's two sides differ, so its energy and stress are their means, and any pair of numbers is in the order of the terminations.", "With a U, the d or f electrons at a face may have several states, and no other was sought.", "The slab is bare and stoichiometric. A learned potential (PET-OMat) chose its cut.", "The values leave out spin–orbit coupling.", "The remaining notes are on the crystal's structure and ground state.", "In our tests on oxides of divalent Mn or Ni, the gap in r²SCAN with a U was mostly too narrow, by up to 1.8 eV.", "r²SCAN+U can choose the wrong magnetic order, or give one to a crystal that really has none."], "caution": "Some of these results are doubtful; see the notes after them.", "values": {"mean_surface_energy_J_per_m2": null, "ionisation_energy_eV": null, "electron_affinity_eV": null}, "structure": {"cell": {"a": 5.783, "b": 5.785, "c": 5.802, "alpha": 119.53, "beta": 119.63, "gamma": 90.36}, "sites": [["Ba", "1a", 0, 0, 0], ["La", "1a", 0.4877, 0.5181, 0.0034], ["Bi", "1a", 0.7516, 0.2515, 0.5027], ["Ni", "1a", 0.2499, 0.7521, 0.5026], ["O", "1a", 0.0493, 0.4485, 0.4939], ["O", "1a", 0.0517, 0.5197, 0.0062], ["O", "1a", 0.4772, 0.9534, 0.9995], ["O", "1a", 0.4914, 0.0972, 0.5899], ["O", "1a", 0.5337, 0.5333, 0.4648], ["O", "1a", 0.9302, 0.9258, 0.462]], "relaxed_in": "r²SCAN+U (U = 2.4 eV on Ni)", "starting_structure": "a calculated one from the Alexandria database", "slab": {"atoms": 100, "thickness_A": 23.8, "surface_cell": {"a": 5.78, "b": 10.09, "gamma": 89.7}}}, "ground_state": {"method": "r²SCAN+U", "program": "dft", "energy_above_hull_meV_per_atom": 33, "magnetic_order": "antiferromagnetic"}, "notes_on_the_results": {"notes": ["As cut, the slab has an electric field inside, from a polar cut or from charge that passes between its sides, and it wasn't relaxed. Another termination of this face needn't have one. Such a field tilts a slab's levels, and makes its energy depend on its thickness. So its figures are unreliable, and none is given as a value.", "The cut breaks 13.7 Ba–O (2.62 to 3.12 Å), 8.6 Bi–O (2.11 to 2.12 Å), 5.1 La–O (2.45 to 3.26 Å) and 1.7 Ni–O (2.11 Å) bonds per nm², besides 5.1 La–O (3.35 to 3.39 Å) contacts, for the two new faces together.", "The remaining notes are on the crystal's structure and ground state.", "The crystal's relaxation began in space group Cm with 10 atoms in the primitive cell, and didn't keep that symmetry."], "on_the_method": {"known_error": "None applies, since it gives no value."}}, "run_times": {"this_property": ["The learned potential PET-OMat, first guess at the structure, which DFT may not use (20 atoms): 8 s on 4 vCPUs (AMD EPYC).", "The learned potential PET-OMat, screening and relaxations of candidate slabs, 6 runs (at most 96 atoms): from 53 s (1 face) to 4.3 min (12 faces) on 16 vCPUs (AMD EPYC), summing to 11 min.", "r²SCAN+U single point, 29 runs (spin-polarised): from 11 s (20 atoms, 48 k-points) to 16 min (100 atoms, 49 k-points, cell with vacuum) on 16 vCPUs, summing to 1.9 h.", "r²SCAN+U single point, 9 runs (spin-polarised, cell with vacuum): from 7.0 min (120 atoms, 50 k-points) to 31 min (100 atoms, 60 k-points) on 32 vCPUs, summing to 3.0 h.", "r²SCAN+U relaxation in a fixed cell, 6 runs (spin-polarised, cell with vacuum): from 1.8 min (60 atoms, 6 k-points, 7 steps) to 25 min (80 atoms, 28 k-points, 5 steps) on 16 vCPUs (Intel Xeon), summing to 57 min.", "r²SCAN+U relaxation in a fixed cell, 2 runs (28 k-points, spin-polarised, cell with vacuum): 15 min (100 atoms, 4 steps) and 17 min (120 atoms, 7 steps) on 32 vCPUs (Intel Xeon).", "r²SCAN+U single point with band energies (100 atoms, 60 k-points, bands at 22 k-points, spin-polarised, cell with vacuum): 45 min on 32 vCPUs (Intel Xeon).", "r²SCAN+U single point with band energies (20 atoms, 24 k-points, bands at 1 k-point, spin-polarised): 41 s on 4 vCPUs (Intel Xeon).", "r²SCAN+U single point with band energies (100 atoms, 15 k-points, bands at 22 k-points, spin-polarised, cell with vacuum): 16 min on 16 vCPUs (Intel Xeon).", "HSE06 single point with band energies (20 atoms, 24 k-points, bands at 1 k-point, spin-polarised): 54 s on 16 vCPUs (Intel Xeon).", "HSE06 single point (60 atoms, 8 k-points, spin-polarised, cell with vacuum): 8.8 min on 16 vCPUs (AMD EPYC).", "HSE06 single point (80 atoms, 8 k-points, spin-polarised, cell with vacuum): 19 min on 32 vCPUs (Intel Xeon).", "Together these used 201 vCPU-hours.", "These runs were for 8 cuts of its faces together."]}}